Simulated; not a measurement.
{"material": "amorphous Sb₂₃Ge₁₄Se₆₃", "nominal_atomic_percent": {"Ge": 14.0, "Sb": 23.0, "Se": 63.0}, "how_its_cells_were_made": "A learned potential (a NEP) cooled 6 melts of about 100 atoms (starting temperature 1200 K) at 0.7 K/ps, under 0.3 GPa, and another, PET-MAD, annealed them. VASP, in r²SCAN+rVV10 without spin, then relaxed each glass's atoms and volume at 0 K. The melts were cooled under a load, which was chosen to bring six trial glasses near their measured densities. So fast a quench leaves more disorder than a real glass has, and the composition may really crystallise or unmix.", "cell": "Number 6 of 6. One cell's values scatter about the glass's.", "atoms_in_the_cell": {"Ge": 14, "Sb": 24, "Se": 65}, "structure": {"method": "A learned potential's quench, last relaxed in r²SCAN+rVV10 by our DFT code.", "cubic_cell_side_angstrom": 14.692, "positions_angstrom": {"Ge": [[12.57, 0.0, 4.14], [4.29, 6.37, 8.72], [8.4, 14.13, 14.27], [7.79, 5.27, 13.51], [4.59, 5.44, 5.74], [13.38, 3.51, 7.6], [7.66, 1.13, 6.89], [6.19, 2.29, 0.51], [10.58, 6.23, 12.48], [14.09, 7.96, 5.53], [11.19, 11.57, 8.43], [10.3, 10.01, 11.64], [2.12, 7.73, 0.03], [3.23, 13.48, 10.48]], "Sb": [[7.99, 10.04, 8.95], [4.31, 12.6, 3.14], [9.97, 1.92, 12.6], [13.81, 11.9, 12.34], [3.0, 1.39, 13.07], [11.93, 0.52, 9.22], [5.78, 9.94, 5.81], [4.93, 2.11, 3.84], [8.99, 13.83, 5.59], [14.14, 11.18, 6.18], [4.45, 6.28, 12.06], [11.89, 6.09, 8.96], [14.26, 2.62, 12.34], [8.14, 6.65, 5.38], [13.22, 13.29, 0.86], [9.05, 11.5, 2.59], [5.67, 1.46, 9.65], [2.18, 10.27, 10.42], [12.19, 4.79, 4.23], [8.89, 7.9, 1.17], [0.93, 0.8, 3.0], [9.2, 2.4, 3.44], [0.95, 4.52, 0.66], [3.28, 8.78, 3.14]], "Se": [[7.96, 3.16, 5.63], [11.12, 8.44, 13.24], [5.92, 6.39, 4.04], [12.47, 5.35, 11.4], [12.97, 1.49, 2.37], [11.53, 11.0, 6.18], [11.04, 0.8, 5.79], [12.26, 0.69, 11.9], [10.0, 4.97, 14.44], [3.39, 8.5, 12.87], [5.33, 0.74, 7.17], [2.23, 3.89, 13.02], [6.21, 14.62, 0.35], [9.35, 6.16, 3.12], [8.25, 1.66, 9.12], [1.76, 9.73, 1.28], [7.43, 3.68, 1.95], [10.63, 9.55, 2.47], [8.75, 11.85, 0.02], [5.63, 10.88, 8.22], [3.17, 3.73, 4.91], [8.03, 0.12, 3.33], [0.64, 0.73, 13.83], [0.16, 6.6, 14.03], [11.15, 9.41, 9.47], [5.85, 4.88, 7.67], [8.35, 9.25, 5.81], [14.03, 9.75, 4.01], [5.58, 13.72, 10.64], [10.05, 0.98, 0.33], [14.63, 8.96, 7.59], [2.15, 12.36, 8.71], [13.1, 3.6, 14.39], [2.86, 11.07, 4.58], [7.17, 9.41, 2.59], [0.97, 13.21, 1.78], [9.05, 12.51, 8.69], [8.56, 14.53, 11.94], [2.76, 12.0, 12.29], [5.5, 7.79, 10.14], [13.1, 12.9, 9.0], [14.01, 6.12, 2.8], [3.24, 7.17, 6.71], [6.68, 3.16, 13.01], [8.55, 5.95, 11.3], [14.36, 5.46, 8.51], [3.22, 6.17, 1.36], [6.37, 12.27, 4.74], [5.09, 9.8, 1.5], [14.67, 14.44, 5.21], [14.21, 1.55, 8.64], [2.4, 1.03, 10.51], [3.36, 0.05, 4.47], [3.96, 2.51, 1.38], [14.43, 9.71, 11.14], [13.5, 10.84, 0.01], [11.98, 12.61, 3.09], [13.93, 3.23, 5.34], [7.94, 10.24, 11.6], [11.21, 12.12, 12.06], [2.78, 5.37, 10.18], [6.45, 6.75, 14.63], [0.89, 6.37, 4.55], [11.95, 6.87, 5.79], [11.06, 3.77, 8.0]]}}, "density": {"method": "The volume that VASP's r²SCAN+rVV10 gave after the learned potential's quench.", "known_error": "It was about 4% under the measured density in 32 chalcogenide glasses and films.", "g_per_cm3": 4.75}, "thermal_conductivity": {"method": "Calculated by the harmonic theory of Allen and Feldman, in r²SCAN+rVV10 without spin, by our plane-wave PAW DFT code. That relaxed the cell's atoms again at its volume, to 0.003 eV/Å, and found its force constants by perturbation theory, at 300 eV and Γ. They were interpolated to 4×4×4 wavevectors, with the long-ranged forces of the Born charges. A mode's diffusivity sums its couplings to the others by the heat flux, and we gave that sum's delta function a Gaussian's standard deviation of 0.35 meV, which is four spacings of the lower half of the modes. The modes have Bose–Einstein statistics, and the structure is frozen at every temperature. Anharmonicity, the long free paths of sound waves, any electrons' heat and a film's interfaces are left out.", "known_error": "It usually reads low, and it failed its check on changes. For about 35 chalcogenide glasses and films at room temperature, it gave a median of about 0.75 of the measured value, and 0.6 to 1.15 for eight in ten. Most bulk selenides read about 0.7, as did Ge₂Sb₂Te₅, the best-measured film, while one laboratory's films and two Te-rich glasses mostly read high. It followed the changes among bulk Ge–Ga–Se glasses, but among like tellurides it did worse than assuming none. Other temperatures are unchecked, and many such glasses soften or crystallise below 600 K.", "at_300_k_w_per_m_k": 0.144, "along_x_y_and_z_at_300_k_w_per_m_k": [0.136, 0.146, 0.15], "by_temperature_w_per_m_k": {"100 K": 0.131, "150 K": 0.138, "200 K": 0.142, "250 K": 0.143, "300 K": 0.144, "400 K": 0.145, "500 K": 0.145, "600 K": 0.146}}, "dielectric_response": {"method": "Perturbation theory in r²SCAN+rVV10 by our DFT code, on one shifted k-point, with the ions' part from the harmonic modes at Γ. One soft mode can dominate that part in a cell.", "known_error": "These weren't checked against measurements, and defect levels in a quenched cell's gap can inflate them. In 99 chalcogenide cells the electronic constant was a median 6% above that of a method in VASP, and the static one 9%.", "electronic_dielectric_constant": 8.25, "static_dielectric_constant": 17.9, "mean_born_charges_e": {"Ge": 2.49, "Sb": 2.88, "Se": -1.6}}, "run_times": ["r²SCAN+rVV10 relaxation, perturbation theory with a field and Allen–Feldman sums in our DFT code (103 atoms): 2,675 s on 16 vCPUs (AMD EPYC)."]}